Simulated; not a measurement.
{"step": "Ru(EtCp)* → Ru* + (EtCp)*", "abbreviations": {"EtCp": "ethylcyclopentadienyl, C7H9"}, "face": "CsCl-type RuSi(110)", "about": "Part of a network of reactions for the thermal atomic layer deposition of RuSi on itself. The slab was cut from the crystal at rev-vdW-DF2's lattice (a = 2.931 Å), and is 6.3 Å thick, with its lowest 50% of atoms held and Ru and Si outermost. In rev-vdW-DF2 it had the lowest surface energy of 8 endings of 5 low-index faces that aren't polar, each in its smallest cell, at chemical potentials midway between those of the film's equilibria with its two neighbouring solids. In rev-vdW-DF2's tests of this slab with Cl, CO and an adatom, a finer k-mesh than the energies' moved an energy of adsorption by up to 0.03 eV (1.5%), a wider cell (where the site was the same) by 0.02 eV (1.1%), and more held layers by 0.04 eV (2.2%), where the percentages are of those energies' mean size. The film is taken to be this form of the crystal, though it may grow in another, or be amorphous.", "method": "Plane-wave PAW DFT in our DFT code. rev-vdW-DF2 made the structures and vibrations, from starts that learned potentials proposed, and r²SCAN+rVV10, optB88-vdW and RPBE are single points on those structures. optB88-vdW is close kin to rev-vdW-DF2, so their agreement shows little, and RPBE has no dispersion, so it binds large fragments too weakly. A star marks what is adsorbed. Each fragment is alone in its cell on a clean face, where a film that grows is crowded and rough. Energies are electronic, with no zero-point energy unless they say so. The slab is Ru32Si32, with its lowest 32 atoms held, in a cell of 0.97 nm² by 25 Å, with a dipole correction. Its k-mesh is 2×2 shifted for structures and 3×3 for energies, which are extrapolated from a Gaussian smearing of 0.2 eV. Each energy had a search for lower electronic states. rev-vdW-DF2's also tested for a magnet, and the other methods have spin only where it found one. Wavenumbers are with the slab held still, so by the reduced mass the stretch of a bond to one of its atoms is too low, by up to about half where that atom is much the lighter. Reactants and products are each at their lowest found, and apart, from runs that aren't among those timed here. Atoms count as bonded within 1.22 times the sum of their covalent radii plus 0.1 Å, and hollows of different stacking aren't told apart.", "search": "The learned potential PET-MAD began 32 scans, and refined the lowest. Another learned potential climbed from 32 copies of the lowest tops. DFT tried 2 of the lowest paths, and a lower one may exist. Moves between sites and conformers are taken to be faster than the step. One calculator jumped between all these structures, which is the likely cause of any warning on its trajectory's energy.", "known_errors": ["Against 15 barriers of small molecules on Ru, Rh, Ir and NiAl, derived from measurements (three are those of functionals that match molecular beams, one of them RPBE), the mean absolute error was 0.41 eV (46% of the mean size) in rev-vdW-DF2, 0.50 (55%) in r²SCAN+rVV10, 0.35 (39%) in optB88-vdW and 0.16 (18%) in RPBE. On average rev-vdW-DF2 put the 7 from the gas 0.56 eV (77%) too low, the 5 splittings on the surface 0.29 eV (31%) too low and the 3 recombinations 0.28 eV (22%) too high. In rev-vdW-DF2, 29 differences between them of over 0.2 eV (0.87 on average) were 58% off, and 86% had the right sign. So rev-vdW-DF2 missed our pass mark (0.2 eV and 25%, with differences under 50% off and 85% right in sign). RPBE met it. Trends between faces are barely tested. No measured case had a halogen, a precursor or a large ligand, or was on Mo or a silicide.", "In all 26 whole reactions that were checked against tabulated enthalpies (of metal halides, carbonyls and RuO₄), all four methods put the way from the gaseous precursor to the film too far uphill, by a mean 1.6 to 1.9 eV a molecule (47% to 57% of the mean size). Their spread doesn't show this error, and how it's shared among the steps is unknown.", "A random 162 steps were searched again on PET-MAD alone, about three times as hard and from another seed. In rev-vdW-DF2 its top was over 0.1 eV lower (about 14% of a typical barrier) in 24, and that much higher in 11. Only 10 of the lower ones were converged saddles that lead to the products, and those were at most 0.5 eV lower.", "As a test of the program alone, VASP made r²SCAN+rVV10 single points on the same structures for 1099 steps of smaller fragments without spin. Its barriers differed from our DFT code's by a mean 0.004 eV (0.6% of their mean size), and by at most 0.03."], "outcome": "The top is a saddle that was converged on DFT's forces, with a negative curvature along its mode. DFT relaxations from its two sides gave the structures before and after it. Those could stop at 0.05 eV/Å, so either may be a shelf and no true minimum.", "top_above_the_reactants_eV": {"r²SCAN+rVV10": 2.38, "optB88-vdW": 2.25, "RPBE": 2.59}, "reaction_energy_eV": {"rev-vdW-DF2": 1.62, "r²SCAN+rVV10": 1.6, "optB88-vdW": 1.69, "RPBE": 2.13, "range": "0.53 eV, 30% of their mean size (0.09 eV without RPBE)", "signs": "agree"}, "rates": {"about": "By transition-state theory, at kT/h over the highest in free energy of the top and the two sides, with no tunnelling, diffusion or count of equivalent paths. Where two fragments meet, a constant is per site, and is to be multiplied by both coverages. The adsorbate's atoms vibrate harmonically on a rigid slab, with imaginary modes and those under 50 cm⁻¹ raised to that, which understates the entropy of what is loosely bound.", "°C": [200, 300, 400], "forward": {"rev-vdW-DF2_zero_point_change_to_the_top_eV": -0.07, "rev-vdW-DF2_prefactor_over_the_top_at_300_°C_per_s": "3.6e+12", "log10_rate_constant_per_s": {"rev-vdW-DF2": [-11.4, -7.2, -4.2], "r²SCAN+rVV10": [-12.1, -7.8, -4.7], "optB88-vdW": [-10.8, -6.7, -3.8], "RPBE": [-14.4, -9.6, -6.3], "range": [3.6, 2.9, 2.5], "range_without_RPBE": [1.3, 1.1, 0.9]}}, "backward": {"rev-vdW-DF2_zero_point_change_to_the_top_eV": -0.03, "rev-vdW-DF2_prefactor_over_the_top_at_300_°C_per_s": "3.8e+13", "log10_rate_constant_per_s": {"rev-vdW-DF2": [6.5, 7.8, 8.7], "r²SCAN+rVV10": [5.4, 6.9, 8.0], "optB88-vdW": [7.8, 8.9, 9.6], "RPBE": [8.9, 9.8, 10.4], "range": [3.5, 2.9, 2.4], "range_without_RPBE": [2.4, 2.0, 1.6]}}}, "in_rev-vdW-DF2": {"apart": {"Ru(EtCp)*": "Ru to 2 Ru and 2 Si", "Ru*": "Ru to 2 Ru and 2 Si", "(EtCp)*": "C to 1 Si; C to 1 Ru (×4)"}, "along_the_path": {"before": {"eV_against_the_top_on_the_structures_mesh": -2.3, "parting_Ru1–C14_Å": 2.21, "bonded": "Ru to 2 Ru and 2 Si"}, "top": {"eV_against_the_top_on_the_structures_mesh": 0.0, "parting_Ru1–C14_Å": 2.62, "bonded": "Ru to 2 Ru and 2 Si; C to 1 Ru"}, "after": {"eV_against_the_top_on_the_structures_mesh": -0.28, "parting_Ru1–C14_Å": 3.54, "bonded": "Ru to 2 Ru and 2 Si; C to 1 Ru (×3)"}}, "at_the_top": {"bonds_to_the_slab_Å": {"Ru1–Si(s)": [2.21, 2.35], "Ru1–Ru(s)": [2.52, 2.83], "C16–Ru(s)": [2.32]}, "own_bonds_Å": {"C2–C6": 1.54, "C6–C9": 1.52, "C9–C10": 1.43, "C10–C12": 1.4, "C12–C14": 1.42, "C9–C16": 1.48, "C14–C16": 1.45}, "bader_charge_e": -0.83, "bader_charges_e": {"Ru1": -0.55, "C2": 0.03, "C6": 0.07, "C9": -0.1, "C10": -0.07, "C12": -0.04, "C14": -0.12, "C16": -0.13}, "work_function_eV": {"clean": 5.14, "with_it": 4.32}, "d_band_centre_of_the_bonded_atoms_when_clean_eV": -1.33, "moment_of_the_cell_μB": 0.69, "largest_move_of_a_slab_atom_Å": 0.31, "wavenumbers_cm-1": "72i 55 76 80 104 109 135 142 166 196 201 257 333 385 570 585 627 745 770 778 796 833 851 884 933 977 1010 1013 1029 1052 1161 1192 1238 1281 1295 1311 1352 1389 1399 1424 1440 1451 2797 2938 2943 2976 3008 3017 3062 3102 3119", "structure_Å": "Ru1 0.00 0.00 1.49; C2 5.21 2.58 4.54; H3 6.21 2.76 4.98; H4 4.48 3.18 5.09; H5 4.96 1.52 4.69; C6 5.22 2.94 3.04; H7 5.49 4.00 2.93; H8 5.99 2.35 2.54; C9 3.85 2.69 2.43; C10 2.71 3.46 2.82; H11 2.73 4.53 3.04; C12 1.59 2.63 2.97; H13 0.59 2.95 3.26; C14 1.97 1.30 2.63; H15 1.47 0.38 3.00; C16 3.35 1.31 2.22; H17 4.00 0.46 2.43; Si(s) 0.60 1.40 -0.11; Si(s) -1.34 -1.41 0.18; Ru(s) -2.02 1.13 -0.13; Ru(s) 1.38 -1.36 -0.11; Ru(s) 3.10 1.11 -0.08"}}, "run_times": ["a search for a fragment's poses with the learned potential PET-MAD (81 atoms): 743 s on 16 vCPUs (Intel Xeon).", "a search for a step's saddles with the learned potential PET-MAD (81 atoms): 1,188 s on 16 vCPUs (AMD EPYC).", "rev-vdW-DF2 search for a saddle and its ends in our DFT code, with the learned potential PET-MAD choosing the steps, 2 runs (81 atoms): 966 to 2,969 s each on 16 vCPUs (AMD EPYC, Intel Xeon).", "rev-vdW-DF2 relaxation of a slab in our DFT code (64 atoms): 22 s on 16 vCPUs (AMD EPYC).", "rev-vdW-DF2 single point on a slab in our DFT code, with a search for lower electronic states, 3 runs (64 to 81 atoms): 13 to 717 s each on 16 vCPUs (AMD EPYC, Intel Xeon).", "r²SCAN+rVV10 single point on a slab in our DFT code, with a search for lower electronic states, 2 runs (64 to 81 atoms): 79 to 609 s each on 16 vCPUs (AMD EPYC, Intel Xeon).", "optB88-vdW single point on a slab in our DFT code, with a search for lower electronic states, 2 runs (64 to 81 atoms): 22 to 408 s each on 16 vCPUs (AMD EPYC).", "RPBE single point on a slab in our DFT code, with a search for lower electronic states, 2 runs (64 to 81 atoms): 19 to 217 s each on 16 vCPUs (AMD EPYC).", "searches for saddles and their ends with a learned potential, and not DFT (81 atoms): 8 s on one shared H100.", "rev-vdW-DF2 force constants of an adsorbate by finite differences in our DFT code, 3 runs (81 atoms): 524 to 1,103 s each on 16 vCPUs (AMD EPYC)."]}